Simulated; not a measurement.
{"formula": "CdAlAsSe", "space_group": "R3m", "property": "phonon spectrum", "method": {"name": "harmonic phonons by finite displacements in r²SCAN+rVV10", "program": "The DFT code for the forces and phonopy 4.13 for the interpolation, with our own scripts for the force constants and sums", "known_error": "In our tests of r²SCAN on insulators without moments, the highest optical frequency at Γ, without any longitudinal shift, was typically 1.3% from the measured one (91 crystals) and the entropy at 298 K 1.2% (62), with nine in ten within about 6 and 4%, but one soft polar mode was 30% too low."}, "notes": ["The force constants are from frozen waves at 8 distinct wavevectors, on a superlattice that is at least 16 Å across.", "The LO–TO splitting is from Born charges and ε∞ found by perturbation theory with r²SCAN.", "The optical frequencies at Γ are without the shift of the longitudinal modes.", "The sums over the modes are given whether or not the crystal survives to each temperature, and leave out anharmonicity and thermal expansion.", "An instability between the calculated wavevectors could be missed, as could a weak one to a uniform strain.", "The Debye temperature is that of a Debye spectrum with the same mean frequency, and can lie far from the usual one, which rests on the sound waves.", "The dispersion's lines are in the reciprocal axes of the conventional cell, and run from Γ up to the wave that doubles the primitive cell. A point with * is interpolated, which is least sure for the lowest branches, and can make a real mode imaginary. At ζ = 0 the longitudinal modes have their shift for that direction.", "Wavevectors q are in the reciprocal axes of the conventional cell.", "The remaining notes are on the crystal's structure and ground state.", "The gap in r²SCAN+rVV10 is typically 20 to 30% too narrow, by our tests."], "structure": {"cell": {"a": 4.104, "c": 20.663}, "sites": [["Cd", "3a", 0, 0, 0], ["Al", "3a", 0, 0, 0.4935], ["As", "3a", 0, 0, 0.1254], ["Se", "3a", 0, 0, 0.6105]], "relaxed_in": "r²SCAN+rVV10", "starting_structure": "a calculated one, made by putting other elements into a structure from the Materials Project or the Crystallography Open Database and relaxing it with the learned potential PET-OMat"}, "values": {"has_imaginary_modes": false, "highest_frequency_cm-1": 377, "optical_frequencies_at_gamma_cm-1": [50, 50, 169, 169, 171, 212, 345, 345, 347], "highest_longitudinal_frequency_at_gamma_cm-1": 377, "frequencies_at_zone_boundary_cm-1": {"q = (0, 0, 3/2)": [33, 33, 50, 50, 103, 132, 168, 168, 228, 343, 343, 377], "q = (0, 1/2, 1)": [34, 47, 66, 89, 165, 180, 189, 203, 211, 324, 324, 363], "q = (1/2, 0, 1/2)": [41, 70, 92, 94, 153, 174, 179, 201, 219, 318, 322, 357]}, "dispersion_cm-1": {"(ζ, 0, 0)": {"ζ = 0": [0, 0, 0, 50, 51, 169, 171, 181, 212, 345, 347, 372], "ζ = 3/8*": [38, 61, 81, 91, 153, 176, 178, 192, 217, 322, 324, 359], "ζ = 3/4": [40, 50, 82, 84, 131, 153, 174, 186, 220, 324, 329, 370], "ζ = 9/8*": [29, 44, 61, 73, 92, 147, 171, 176, 222, 339, 346, 367], "ζ = 3/2": [34, 47, 66, 89, 165, 180, 189, 203, 211, 324, 324, 363]}, "(ζ, ζ, 0)": {"ζ = 0": [0, 0, 0, 50, 51, 169, 171, 181, 212, 345, 347, 372], "ζ = 1/6*": [37, 56, 72, 100, 132, 173, 177, 181, 216, 324, 334, 355], "ζ = 1/4": [47, 63, 83, 127, 153, 171, 185, 191, 216, 323, 326, 336], "ζ = 1/3*": [53, 61, 79, 137, 159, 171, 191, 197, 213, 322, 324, 329], "ζ = 1/2": [34, 47, 66, 89, 165, 180, 189, 203, 211, 324, 324, 363]}, "(0, 0, ζ)": {"ζ = 0": [0, 0, 0, 50, 50, 169, 169, 182, 215, 345, 345, 377], "ζ = 3/8*": [10, 10, 31, 51, 51, 169, 169, 175, 218, 344, 344, 377], "ζ = 3/4*": [21, 21, 51, 51, 61, 161, 169, 169, 223, 344, 344, 377], "ζ = 9/8*": [30, 30, 51, 51, 88, 144, 168, 168, 227, 343, 343, 377], "ζ = 3/2": [33, 33, 50, 50, 103, 132, 168, 168, 228, 343, 343, 377]}}, "density_of_states": {"bin_width_cm-1": 20, "percent_of_modes": [0, 4, 11, 9, 6, 3, 3, 6, 12, 11, 9, 1, 0, 0, 0, 2, 14, 5, 4]}, "mean_frequency_cm-1": 181, "mean_frequency_by_element_cm-1": {"Cd": 103, "Al": 293, "As": 171, "Se": 156}, "debye_temperature_of_the_mean_frequency_K": 347, "widest_gap_cm-1": 89, "branch_groups": [{"branches": 9, "range_cm-1": [0, 228], "kinetic_energy_percent": {"Cd": 33, "Se": 32, "As": 29}}, {"branches": 3, "range_cm-1": [317, 377], "kinetic_energy_percent": {"Al": 81, "As": 14}}], "zero_point_energy_meV_per_atom": 33.7, "vibrational_free_energy_meV_per_atom": {"50 K": 33, "100 K": 28, "200 K": 7, "298 K": -24, "600 K": -161, "1000 K": -402}, "vibrational_entropy_J_per_K_mol_atoms": {"50 K": 5.2, "100 K": 13.1, "200 K": 25.8, "298 K": 34.6, "600 K": 51.3, "1000 K": 63.9}, "isochoric_heat_capacity_J_per_K_mol_atoms": {"50 K": 7.9, "100 K": 15.0, "200 K": 21.1, "298 K": 23.0, "600 K": 24.4, "1000 K": 24.8}, "isochoric_specific_heat_at_298_K_J_per_g_K": 0.314, "mean_on_site_force_constant_N_per_m": {"Cd": 98, "Al": 150, "As": 161, "Se": 136}, "rms_displacement_along_one_axis_at_298_K_Å": {"Cd": 0.133, "Al": 0.1, "As": 0.096, "Se": 0.113}, "rms_displacement_along_one_axis_at_0_K_Å": {"Cd": 0.046, "Al": 0.053, "As": 0.042, "Se": 0.044}, "rms_displacement_by_axis_at_298_K_Å": {"Cd": {"c": 0.115, "perpendicular to c": 0.141}, "Al": {"c": 0.102, "perpendicular to c": 0.099}, "As": {"c": 0.103, "perpendicular to c": 0.093}, "Se": {"c": 0.096, "perpendicular to c": 0.121}}}, "ground_state": {"method": "r²SCAN+rVV10", "program": "dft", "energy_above_hull_meV_per_atom": 11, "magnetic_order": "none"}, "notes_on_the_results": {"notes": ["The zone's boundary is listed only where a wave doubles the cell. The softest mode there has 60% of its kinetic energy on Cd and 33% on Se, and moves the atoms mostly perpendicular to c. Cd moves furthest."]}, "run_times": {"this_property": ["r²SCAN+rVV10 single point, 29 runs: from 18 s (4 atoms, 256 k-points) to 59 s (8 atoms, 128 k-points) on 4 vCPUs, summing to 16 min.", "r²SCAN+rVV10 single point, 29 runs (16 atoms, 64 k-points): 14 to 34 s each on 16 vCPUs (AMD EPYC), summing to 9.2 min.", "r²SCAN DFPT permittivity and Born charges with their ground state (4 atoms, 196 k-points, 9×9×9 k-mesh for the density and further k-points of its own for the field's response): 51 s on 4 vCPUs (AMD EPYC).", "phonopy, phonon spectrum and thermal properties from given force constants (4 atoms): 1 s on 4 vCPUs (AMD EPYC).", "phonopy, phonon density of states from given force constants (4 atoms): 1 s on 4 vCPUs (AMD EPYC).", "phonopy, phonon dispersion from given force constants (4 atoms): 2 s on 4 vCPUs (Intel Xeon).", "Together these used 3.5 vCPU-hours."]}}